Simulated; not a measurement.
{"material": "amorphous Al₀.₈Er₀.₂O₁.₅ on SiGe₃", "family": "amorphous insulators on silicon, germanium and other cubic channels", "design": {"channel": "SiGe3", "host": "Al", "guest": "Er", "share": 0.2, "nitrogen": 0}, "what": "one cell of amorphous Al₀.₈Er₀.₂O₁.₅", "formula": "Al37Er9O69", "method": "Quenched from the melt with the learned potential PET-MAD, which also gave the vibrations, and relaxed with its cell in r²SCAN (our DFT code). The gap with vibrations is from one snapshot, so its difference from the gap at rest is noisy. A gap is at Γ. It passes over one filled level for every 20 anions, and up to as many empty ones that are spread over fewer than ten atoms. Our DFT code is version 0.2.0, and VASP is version 6.6.1, in our patched build r10. PET-MAD gives forces in two ways, as the gradient of its energy and by a quicker direct prediction, which needn't agree with it. This cell was quenched with the gradient, and the glasses in the method's own check against measurements with the direct forces. The optical permittivity is from r²SCAN in VASP.", "check_against_measurements": {"summary": "This method failed its check, against internal photoemission from one group on 12 channels and photoemission from seven groups on silicon. Between channels, a change in the insulator's conduction edge over the channel's valence edge was 0.68 eV off (root mean square), where 0.5 was allowed and predicting no change gives 0.70. A change of insulator was 0.69 eV off for electrons, against 0.64, and 0.87 for holes, against 0.92. Without silica, both were about twice as far off as predicting no change. Against internal photoemission, the conduction edges of insulators other than silica lay 0.5 eV too low on silicon, on average, and 0.5 eV too high on germanium. Barriers for holes were 0.7 eV too high on average, and Al₂O₃'s and HfO₂'s on silicon 0.9 to 2.3 eV too high. Nine of the alloy channels weren't compared, SiGe among them. The channel's gap, which the barrier for electrons subtracts, is unchecked, as are the density, the permittivity and the bonds.", "properties": {}}, "known_limit": "Where our DFT code holds a lanthanide's 4f shell in the core, it uses pslibrary's PAW files with an added f projector. That projector was set by agreement with VASP, so a repeat in VASP isn't wholly independent.", "caveats": ["The learned potential treated Er as Y. DFT has Er with its 4f shell in the core, so the edges leave out any 4f levels.", "By our own rule, a cell is partly crystallised if its cations' strongest Bragg peak is over half a perfect crystal's. Glassy ones have 0.15 to 0.4 of it, and some lie between.", "The hybrid's gaps of these glasses can miss those of real films by about 2 eV either way. Silica's is 9.9 eV against a measured 8.9 (Afanas'ev and Stesmans, 2000)."], "quench_ps": 13.8, "partly_crystallised": false, "density_g_cm3": 4.466, "optical_permittivity_zz": 2.953, "gap_ev": {"r2scan": 4.274, "hse06": 5.316, "dielectric_dependent_pbe0": 6.929, "dielectric_dependent_pbe0_with_vibrations": 6.828}, "cations": {"Al": {"anions_around": 4.486, "median_bond_angstrom": 1.804}, "Er": {"anions_around": 7.222, "median_bond_angstrom": 2.298}}, "largest_force_left_ev_angstrom": 0.045, "structure_from_learned_potential": {"lattice_angstrom": [[11.1, 0.0, 0.0], [0.0, 11.1, 0.0], [0.0, 0.0, 11.1]], "sites_fractional": [["Er", 0.7092, 0.6044, 0.326], ["Al", 0.5001, 0.9914, 0.8334], ["Al", 0.7496, 0.3197, 0.6263], ["Al", 0.8269, 0.3677, 0.3645], ["Al", 0.3667, 0.5815, 0.5081], ["O", 0.1925, 0.4505, 0.0381], ["O", 0.0239, 0.1441, 0.8675], ["O", 0.2963, 0.9974, 0.3915], ["Al", 0.6278, 0.842, 0.4486], ["Er", 0.2108, 0.1898, 0.8146], ["O", 0.3426, 0.2736, 0.9813], ["O", 0.1739, 0.8913, 0.7937], ["Al", 0.1996, 0.7571, 0.1839], ["O", 0.1848, 0.6079, 0.2381], ["O", 0.828, 0.109, 0.9627], ["O", 0.0533, 0.9531, 0.0234], ["O", 0.8654, 0.8879, 0.4599], ["O", 0.1148, 0.3071, 0.1793], ["O", 0.6702, 0.4022, 0.3495], ["Al", 0.7768, 0.8452, 0.1831], ["O", 0.8489, 0.3004, 0.5057], ["Al", 0.6169, 0.1081, 0.4778], ["Al", 0.8454, 0.6084, 0.0949], ["Al", 0.6773, 0.0603, 0.9885], ["O", 0.8726, 0.0806, 0.6172], ["O", 0.489, 0.8811, 0.3908], ["Er", 0.8073, 0.4918, 0.8328], ["O", 0.2558, 0.5341, 0.6448], ["O", 0.3744, 0.5024, 0.8631], ["Al", 0.2001, 0.9205, 0.956], ["O", 0.3285, 0.7414, 0.5399], ["Al", 0.0267, 0.9564, 0.181], ["Al", 0.1035, 0.4695, 0.6806], ["O", 0.8848, 0.8887, 0.8582], ["O", 0.1975, 0.2161, 0.4021], ["O", 0.9867, 0.8316, 0.6541], ["O", 0.6548, 0.692, 0.4977], ["Al", 0.9747, 0.2163, 0.5981], ["O", 0.4244, 0.0834, 0.7313], ["Al", 0.4545, 0.3749, 0.9273], ["O", 0.5451, 0.3989, 0.0517], ["Al", 0.7963, 0.1335, 0.2284], ["O", 0.6895, 0.1888, 0.1265], ["Al", 0.0581, 0.2178, 0.2964], ["Al", 0.27, 0.3332, 0.1273], ["O", 0.3565, 0.4343, 0.2082], ["O", 0.8698, 0.7146, 0.2167], ["O", 0.7432, 0.104, 0.3774], ["O", 0.2492, 0.805, 0.0444], ["Al", 0.693, 0.3366, 0.0593], ["Al", 0.3913, 0.0833, 0.2973], ["O", 0.4629, 0.632, 0.1273], ["O", 0.6778, 0.8203, 0.3007], ["O", 0.6605, 0.9765, 0.8318], ["O", 0.6247, 0.5805, 0.9022], ["O", 0.5214, 0.0936, 0.9624], ["Al", 0.098, 0.9531, 0.6615], ["Er", 0.3303, 0.7252, 0.7505], ["O", 0.7371, 0.3178, 0.9105], ["O", 0.8755, 0.2894, 0.7277], ["O", 0.4308, 0.0025, 0.1662], ["O", 0.0871, 0.3463, 0.5787], ["O", 0.618, 0.2211, 0.5974], ["O", 0.5012, 0.3407, 0.7803], ["O", 0.3519, 0.2042, 0.1951], ["Er", 0.6797, 0.7734, 0.9092], ["O", 0.1644, 0.3868, 0.8049], ["O", 0.278, 0.0552, 0.9571], ["Al", 0.3401, 0.8439, 0.4177], ["Al", 0.2192, 0.5034, 0.8984], ["Al", 0.3869, 0.4458, 0.7081], ["O", 0.1154, 0.1121, 0.6498], ["O", 0.7101, 0.4702, 0.6535], ["O", 0.979, 0.5522, 0.7292], ["O", 0.8836, 0.5126, 0.346], ["O", 0.8966, 0.257, 0.2621], ["O", 0.4937, 0.1597, 0.3939], ["Al", 0.0098, 0.6189, 0.2881], ["Al", 0.3903, 0.1182, 0.0542], ["Al", 0.1507, 0.0558, 0.4182], ["Al", 0.4794, 0.219, 0.6829], ["O", 0.7392, 0.4839, 0.1148], ["O", 0.9502, 0.3711, 0.9641], ["O", 0.718, 0.7205, 0.7225], ["Er", 0.0048, 0.724, 0.8223], ["O", 0.863, 0.6534, 0.9442], ["O", 0.3371, 0.291, 0.6428], ["O", 0.8688, 0.987, 0.2015], ["O", 0.6825, 0.9204, 0.0711], ["O", 0.6442, 0.9668, 0.5467], ["O", 0.0328, 0.6723, 0.4348], ["O", 0.9842, 0.5438, 0.1397], ["Al", 0.6387, 0.6115, 0.6349], ["Al", 0.5904, 0.5623, 0.0559], ["Al", 0.0444, 0.4137, 0.0804], ["Al", 0.9478, 0.016, 0.9234], ["O", 0.3295, 0.7704, 0.2753], ["O", 0.1192, 0.921, 0.5031], ["O", 0.1018, 0.0685, 0.2567], ["O", 0.681, 0.6976, 0.1047], ["O", 0.3311, 0.426, 0.4594], ["O", 0.4777, 0.5669, 0.6373], ["O", 0.4558, 0.5839, 0.3693], ["Al", 0.8675, 0.0443, 0.4624], ["Al", 0.3518, 0.5894, 0.2407], ["O", 0.4612, 0.8375, 0.8423], ["O", 0.1814, 0.6481, 0.8545], ["Al", 0.8885, 0.2453, 0.8865], ["Er", 0.7893, 0.9118, 0.6808], ["Al", 0.0001, 0.8084, 0.4912], ["Al", 0.2331, 0.3173, 0.5173], ["Er", 0.4753, 0.3609, 0.3359], ["Er", 0.505, 0.8246, 0.1863], ["O", 0.9989, 0.1341, 0.4389], ["O", 0.0732, 0.8239, 0.2415]]}, "structure_after_r2scan": {"lattice_angstrom": [[10.853, -0.071, -0.196], [-0.071, 10.81, 0.006], [-0.196, 0.006, 11.436]], "sites_fractional": [["Er", 0.6828, 0.5997, 0.3199], ["Al", 0.4865, 0.9957, 0.8351], ["Al", 0.7449, 0.3126, 0.6249], ["Al", 0.8207, 0.3655, 0.3731], ["Al", 0.3667, 0.5998, 0.5023], ["O", 0.2036, 0.4536, 0.0407], ["O", 0.0327, 0.1411, 0.8758], ["O", 0.2934, 0.0033, 0.3892], ["Al", 0.6749, 0.8537, 0.4375], ["Er", 0.2153, 0.1826, 0.8218], ["O", 0.3398, 0.2699, 0.9806], ["O", 0.1565, 0.8913, 0.7978], ["Al", 0.2243, 0.754, 0.202], ["O", 0.2251, 0.6007, 0.2353], ["O", 0.8319, 0.1062, 0.958], ["O", 0.0613, 0.9413, 0.0314], ["O", 0.8563, 0.8789, 0.4401], ["O", 0.1083, 0.3141, 0.1813], ["O", 0.661, 0.3999, 0.364], ["Al", 0.7544, 0.8404, 0.1747], ["O", 0.8424, 0.2875, 0.51], ["Al", 0.5958, 0.0872, 0.4596], ["Al", 0.8441, 0.6109, 0.0954], ["Al", 0.677, 0.0644, 0.9859], ["O", 0.9139, 0.0525, 0.6325], ["O", 0.5224, 0.9315, 0.4418], ["Er", 0.8027, 0.4914, 0.8329], ["O", 0.2544, 0.5523, 0.6574], ["O", 0.3832, 0.5041, 0.8621], ["Al", 0.2056, 0.9047, 0.9613], ["O", 0.342, 0.7588, 0.5371], ["Al", 0.0218, 0.9402, 0.1841], ["Al", 0.1046, 0.4731, 0.6873], ["O", 0.883, 0.8838, 0.8656], ["O", 0.1876, 0.2248, 0.4001], ["O", 0.9723, 0.8197, 0.6542], ["O", 0.6736, 0.6968, 0.4908], ["Al", 0.9831, 0.2152, 0.6003], ["O", 0.4089, 0.0845, 0.7269], ["Al", 0.4547, 0.3656, 0.919], ["O", 0.5471, 0.3906, 0.0403], ["Al", 0.7923, 0.1254, 0.2299], ["O", 0.6954, 0.1813, 0.1173], ["Al", 0.0529, 0.2197, 0.294], ["Al", 0.2697, 0.3263, 0.1313], ["O", 0.3806, 0.3935, 0.2309], ["O", 0.8526, 0.715, 0.2224], ["O", 0.7313, 0.0942, 0.3665], ["O", 0.2795, 0.8121, 0.0669], ["Al", 0.6969, 0.3315, 0.0557], ["Al", 0.3777, 0.0878, 0.2826], ["O", 0.4812, 0.6119, 0.1427], ["O", 0.6462, 0.8186, 0.2849], ["O", 0.6511, 0.976, 0.8273], ["O", 0.6287, 0.5746, 0.9015], ["O", 0.5204, 0.1034, 0.955], ["Al", 0.0668, 0.9714, 0.6622], ["Er", 0.3063, 0.747, 0.7387], ["O", 0.7396, 0.3169, 0.9106], ["O", 0.8726, 0.2766, 0.7279], ["O", 0.4537, 0.0145, 0.1671], ["O", 0.0809, 0.3576, 0.5792], ["O", 0.6052, 0.2172, 0.5826], ["O", 0.4897, 0.3318, 0.7747], ["O", 0.3022, 0.1716, 0.1711], ["Er", 0.681, 0.7706, 0.905], ["O", 0.1764, 0.3856, 0.8034], ["O", 0.2918, 0.0378, 0.945], ["Al", 0.3743, 0.8658, 0.4244], ["Al", 0.2283, 0.5066, 0.9021], ["Al", 0.3906, 0.457, 0.7065], ["O", 0.1287, 0.1287, 0.6559], ["O", 0.7111, 0.4667, 0.6536], ["O", 0.9767, 0.5492, 0.7367], ["O", 0.8707, 0.5164, 0.3486], ["O", 0.8891, 0.257, 0.2698], ["O", 0.4819, 0.1685, 0.377], ["Al", 0.9867, 0.6337, 0.2939], ["Al", 0.3903, 0.1158, 0.0498], ["Al", 0.1431, 0.0552, 0.4226], ["Al", 0.4705, 0.2171, 0.668], ["O", 0.7405, 0.4801, 0.1181], ["O", 0.9573, 0.3787, 0.9629], ["O", 0.7154, 0.7184, 0.7235], ["Er", 0.0015, 0.7231, 0.8222], ["O", 0.8674, 0.6496, 0.9467], ["O", 0.3559, 0.3131, 0.5992], ["O", 0.8604, 0.9765, 0.1901], ["O", 0.667, 0.9183, 0.0571], ["O", 0.7005, 0.9901, 0.5465], ["O", 0.0392, 0.6745, 0.434], ["O", 0.989, 0.5549, 0.1497], ["Al", 0.6462, 0.6131, 0.6217], ["Al", 0.5953, 0.5531, 0.0504], ["Al", 0.0493, 0.4265, 0.0832], ["Al", 0.9549, 0.0111, 0.9322], ["O", 0.3613, 0.7973, 0.2856], ["O", 0.1088, 0.9264, 0.516], ["O", 0.0847, 0.0604, 0.2664], ["O", 0.6828, 0.7005, 0.0869], ["O", 0.2912, 0.4662, 0.4456], ["O", 0.4836, 0.5635, 0.6215], ["O", 0.4728, 0.5796, 0.3777], ["Al", 0.8506, 0.0417, 0.4768], ["Al", 0.3754, 0.5556, 0.2461], ["O", 0.4464, 0.8358, 0.8468], ["O", 0.185, 0.658, 0.8659], ["Al", 0.8939, 0.2454, 0.8867], ["Er", 0.7834, 0.9109, 0.6992], ["Al", 0.9927, 0.8044, 0.4986], ["Al", 0.2189, 0.3387, 0.5051], ["Er", 0.4718, 0.3643, 0.3984], ["Er", 0.4849, 0.8237, 0.1404], ["O", 0.9905, 0.1309, 0.4473], ["O", 0.0769, 0.8005, 0.2338]]}, "run_times": ["r²SCAN and HSE06 on the channel's crystal in our DFT code (8 atoms): 227 s on 16 vCPUs (AMD EPYC).", "melt and quench of the insulator on the channel with PET-MAD, 10 runs (244 atoms): 983 to 1,603 s each on 16 vCPUs (AMD EPYC, Intel Xeon).", "r²SCAN relaxation of the stack in our DFT code, 10 runs (244 atoms): 220 to 540 s each on 16 vCPUs (AMD EPYC, Intel Xeon).", "melt, quench and vibrations of the glass with PET-MAD, on its energy's gradient, 6 runs (115 atoms): 2,101 to 4,535 s each on 4 vCPUs (AMD EPYC, Intel Xeon).", "r²SCAN relaxation of the glass in our DFT code, 6 runs (115 atoms): 203 to 601 s each on 16 vCPUs (AMD EPYC, Intel Xeon).", "levels of the glass in our DFT code, once with HSE06 and twice with dielectric-dependent PBE0, 6 runs (115 atoms): 159 to 315 s each on 16 vCPUs (AMD EPYC, Intel Xeon)."]}